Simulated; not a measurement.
{"formula": "Tl3CeU3Se8", "space_group": "R-3m", "property": "a calculation that gave no result", "of": {"calculation": "relaxation and ground state"}, "method": {"name": "r²SCAN+rVV10", "program": "dft"}, "structure": {"left_out_as_possibly_compressed": true, "relaxed_in": null, "starting_structure": "a calculated one from the Alexandria database"}, "notes_on_the_results": {"notes": ["The electrons settled in another state when the bands were calculated."]}, "run_times": {"relaxation_and_ground_state": ["The learned potential PET-OMat, first guess at the structure, which DFT may not use (15 atoms): 9 s on 4 vCPUs (Intel Xeon).", "r²SCAN+rVV10 single point, 2 runs (15 atoms, spin-polarised): 3.0 min (50 k-points, light settings) and 5.7 min (25 k-points) on 4 vCPUs (Intel Xeon).", "r²SCAN+rVV10 single point, 13 runs (spin-polarised, light settings): from 83 s (15 atoms, 100 k-points) to 70 min (30 atoms, 64 k-points) on 16 vCPUs, summing to 2.8 h.", "r²SCAN+rVV10 single point (60 atoms, 64 k-points, spin-polarised): 2.0 h on 32 vCPUs (Intel Xeon).", "r²SCAN+rVV10 relaxation, 4 runs (spin-polarised): from 2.3 min (15 atoms, 6×6×6 k-mesh, 2 steps) to 37 min (60 atoms, 25 k-points, 4 steps) on 16 vCPUs, summing to 64 min.", "r²SCAN+rVV10 relaxation, 6 runs (spin-polarised): from 39 min (15 atoms, 192 k-points, 4 steps) to 4.3 h (60 atoms, 64 k-points, 4 steps) on 32 vCPUs (Intel Xeon), summing to 12 h.", "r²SCAN+rVV10 single point (15 atoms, 100 k-points, light settings): 23 s on 4 vCPUs (Intel Xeon).", "r²SCAN+rVV10 single point, 2 runs (15 atoms, 50 k-points, spin-polarised, light settings): 66 to 68 s each on 16 vCPUs (Intel Xeon).", "r²SCAN+rVV10 single point, with its SCF unconverged (15 atoms, 100 k-points, spin-polarised, light settings): 7.4 min on 16 vCPUs (Intel Xeon).", "r²SCAN+rVV10 relaxation, with its SCF unconverged, 4 runs (spin-polarised): from 4.0 min (15 atoms, 192 k-points) to 21 min (60 atoms, 64 k-points) on 16 vCPUs, summing to 43 min.", "r²SCAN+rVV10 single point with band energies, with its SCF unconverged, 4 runs (60 atoms, 64 k-points, bands at 20 k-points, spin-polarised): 21 to 37 min each on 16 vCPUs (AMD EPYC), summing to 1.8 h.", "r²SCAN+rVV10 single point with band energies (60 atoms, 64 k-points, bands at 20 k-points, spin-polarised): 1.9 h on 32 vCPUs (AMD EPYC).", "r²SCAN+rVV10 single point with band energies, 2 runs (60 atoms, 64 k-points, bands at 20 k-points, spin-polarised): 26 to 44 min each on 16 vCPUs (AMD EPYC).", "Together these used 633 vCPU-hours."]}}